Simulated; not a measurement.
{"formula": "Gd3ONSe2", "space_group": "C2/m", "property": "lattice thermal conductivity", "of": {"temperature_K": 600}, "method": {"name": "the phonons' Boltzmann equation with three-phonon, four-phonon and isotope scattering but none by spins, and wave-like tunnelling between branches, on forces from r²SCAN", "program": "The DFT code, phono3py 4.13 and FourPhonon 1.3, with our own scripts for the force constants", "known_error": "In our test of r²SCAN near 300 K on 44 crystals that are bonded in three dimensions, it lay typically 13% above single crystals' measured values and 50% above polycrystals', and one in ten was off by a factor of 2. None of those was a metal or a magnet, or held hydrogen."}, "notes": ["The crystal is taken as perfectly ordered, and any mixing of its elements on one kind of site, as in a solid solution, would usually lower the conductivity, and greatly if their masses differ widely.", "The conductivity is a mean over directions, for the perfect lattice as it is at 0 K, whether or not that survives to this temperature.", "The force constants were fitted to the forces in 50 randomly displaced supercells, with Born charges found by perturbation theory with PBEsol, on the crystal as relaxed in that.", "The forces are those of the antiferromagnetic state that was calculated, at 0 K. Heat that the spins carry is left out, and so is their scattering of phonons. That scattering would lower the lattice's part, above all where the spins are disordered. In our test at 300 K, MnF₂, MnO and MnTe, and NiO and Fe₂O₃ with a U, came out at 0.7 to 1.4 times their measured conductivities, but Cr₂O₃ at 3.4 times.", "The strongest bonds set the cubic forces' share, which says little of a loosely held atom.", "The carriers' medians are weighted by the heat that each mode carries, and that of the free path needn't be the product of the other two. These medians follow whichever modes still carry the heat, so more scattering can raise them.", "Branches are counted from the lowest at each wavevector.", "The phonons' mesh has 630 wavevectors, and a listed mode's share of the heat is that of all its equivalent wavevectors together. The modes nearest Γ also stand for the longer waves that the mesh misses, so their shares, and those of the lowest frequencies, depend on the mesh. The four-phonon rates are sampled at random, so the lifetime and share of a mode that is scattered mostly that way can be far off.", "Tunnelling between branches is in the conductivity, and is left out of the shares of the heat and of the medians.", "An element's sites are numbered in the order in which the structure lists them.", "The heat capacity and the diffusivity too are the vibrations' alone.", "Wavevectors q are in the reciprocal axes of the conventional cell.", "The remaining notes are on the crystal's structure and ground state.", "The gap in r²SCAN is typically 20 to 30% too narrow, by our tests.", "r²SCAN can choose the wrong magnetic order, or give one to a crystal that really has none."], "caution": "The crystal's structure or ground state is in some doubt; see the notes after the results.", "values": {"conductivity_W_per_m_K": 1.9, "conductivity_by_axis_W_per_m_K": {"a": 1.6, "b": 2.7, "c": 1.5}, "isotopically_pure_conductivity_W_per_m_K": 2.0, "conductivity_in_100_nm_grains_W_per_m_K": 1.6, "conductivity_by_axis_within_one_100_nm_grain_W_per_m_K": {"a": 1.3, "b": 2.3, "c": 1.1}, "frequency_below_which_heat_is_carried_in_100_nm_grains_cm-1": {"50%": 61, "90%": 163}, "percent_of_heat_by_the_lowest_three_branches_in_100_nm_grains": 51, "lattice_thermal_diffusivity_mm2_per_s": 1.0, "isochoric_heat_capacity_MJ_per_m3_K": 1.87, "heat_carriers": {"median_free_path_nm": 14, "median_speed_km_per_s": 2.1, "median_lifetime_ps": 6.3, "percent_of_heat_capacity_that_carries_half_the_heat": 1.5}, "frequency_below_which_heat_is_carried_cm-1": {"50%": 49, "90%": 149}, "percent_of_heat_by_frequency_cm-1": {"0 to 50": 51, "50 to 100": 28, "100 to 150": 11, "150 to 200": 4, "200 to 250": 0, "250 to 300": 0, "300 to 350": 0, "350 to 400": 2, "over 400": 4}, "percent_of_heat_by_branch": {"1": 22, "2": 23, "3": 14, "4": 5, "5": 3, "6": 3, "7 to 42": 30}, "modes_that_carry_the_most_heat": [{"branch": 3, "at": "q = (0, 0, 1/7)", "equivalent_wavevectors": 2, "frequency_cm-1": 21, "speed_km_per_s": 4.4, "lifetime_ps": 41, "percent_of_heat": 2.9}, {"branch": 3, "at": "q = (0, 1/15, 0)", "equivalent_wavevectors": 2, "frequency_cm-1": 26, "speed_km_per_s": 4.5, "lifetime_ps": 31, "percent_of_heat": 2.8}, {"branch": 2, "at": "q = (0, 1/15, 1/7)", "equivalent_wavevectors": 4, "frequency_cm-1": 18, "speed_km_per_s": 2.5, "lifetime_ps": 53, "percent_of_heat": 2.4}, {"branch": 2, "at": "q = (1/3, 0, −1/7)", "equivalent_wavevectors": 2, "frequency_cm-1": 20, "speed_km_per_s": 2.4, "lifetime_ps": 74, "percent_of_heat": 2.0}, {"branch": 1, "at": "q = (0, 1/15, 0)", "equivalent_wavevectors": 2, "frequency_cm-1": 13, "speed_km_per_s": 2.4, "lifetime_ps": 73, "percent_of_heat": 1.8}, {"branch": 1, "at": "q = (0, 1/15, 1/7)", "equivalent_wavevectors": 4, "frequency_cm-1": 16, "speed_km_per_s": 2.1, "lifetime_ps": 52, "percent_of_heat": 1.8}, {"branch": 1, "at": "q = (1/3, 0, −1/7)", "equivalent_wavevectors": 2, "frequency_cm-1": 17, "speed_km_per_s": 2.5, "lifetime_ps": 48, "percent_of_heat": 1.5}, {"branch": 3, "at": "q = (0, 1/15, 1/7)", "equivalent_wavevectors": 4, "frequency_cm-1": 34, "speed_km_per_s": 4.5, "lifetime_ps": 8.7, "percent_of_heat": 1.3}], "heat_capacity_weighted_anharmonic_linewidth_percent_of_frequency": 2.9, "that_linewidth_without_four_phonon_scattering_percent": 1.9, "cubic_forces_at_classical_thermal_displacements_percent_of_harmonic": 21, "four_phonon_percent_of_heat_carrying_phonons_scattering": 18, "tunnelling_percent_of_conductivity": 11}, "structure": {"cell": {"a": 15.625, "b": 3.953, "c": 9.8, "beta": 97.49}, "sites": [["Gd", "4i", 0.0448, 0, 0.2611], ["Gd", "4i", 0.1963, 0, 0.6745], ["Gd", "4i", 0.3912, 0, 0.054], ["O", "4i", 0.4647, 0, 0.8608], ["N", "4i", 0.0972, 0, 0.8115], ["Se", "4i", 0.2124, 0, 0.1504], ["Se", "4i", 0.3714, 0, 0.5267]], "relaxed_in": "r²SCAN", "starting_structure": "a calculated one from the Materials Project"}, "ground_state": {"method": "r²SCAN", "program": "dft", "energy_above_hull_meV_per_atom": 1, "magnetic_order": "antiferromagnetic", "kind_of_order_is_decided_in_this_method": false}, "notes_on_the_results": {"notes": ["The conductivity would be 30% higher without four-phonon scattering, and 1% lower in the relaxation-time approximation.", "Our own correction for the longest sound waves, which phono3py's mesh samples poorly, gives 9% of the conductivity.", "The grains' walls are taken to scatter every phonon. The conductivity in grains includes 0.21 W/(m K) of tunnelling, which was calculated again with the walls' scattering added to the modes' widths. The values by axis within one grain include tunnelling.", "Tunnelling isn't calculated again for the mean values without four-phonon scattering and with one isotope of each element, but is held at 0.21 W/(m K).", "By the fitted force constants, the lowest optical mode at Γ is 58 cm⁻¹, moving the atoms mostly along a, with 87% of its kinetic energy on Se (85% on Se2) and 12% on Gd; and the lowest mode of the waves that double the cell, at q = (0, 0, 1/2), is 21 cm⁻¹, moving the atoms mostly along a, with 78% of its kinetic energy on Gd (31% on Gd1 and 27% on Gd3) and 17% on Se (15% on Se1). Under 40 cm⁻¹ the fit can be off by tens of cm⁻¹, and can hide a weak instability. A mode can be low because its atoms are heavy, so these shares needn't show which atom is held most loosely.", "A separate calculation of its harmonic spectrum, by frozen waves, found no imaginary mode at its own wavevectors.", "The remaining notes are on the crystal's structure and ground state.", "The magnetic order is undecided, since the lowest states are too close to rank with confidence."]}, "run_times": {"this_property": ["Drawing of randomly displaced supercells: 2 s on 4 vCPUs (AMD EPYC).", "r²SCAN single point, 54 runs (spin-polarised): from 37 s (84 atoms, 2 k-points) to 2.8 min (140 atoms, 3 k-points) on 16 vCPUs (AMD EPYC), summing to 81 min.", "PBEsol single point (28 atoms, 24 k-points, spin-polarised): 30 s on 4 vCPUs (AMD EPYC).", "PBEsol single point (28 atoms, 80 k-points, spin-polarised): 28 s on 16 vCPUs (AMD EPYC).", "PBEsol relaxation (28 atoms, 24 k-points, spin-polarised, 6 steps): 25 s on 16 vCPUs (AMD EPYC).", "PBEsol single point with band energies, 2 runs (28 atoms, 80 k-points, spin-polarised): 46 s (bands at 5 k-points) and 66 s (bands at 62 k-points) on 16 vCPUs (AMD EPYC).", "PBEsol DFPT permittivity and Born charges with their ground state (28 atoms, 40 k-points, further k-points of its own for the field's response, spin-polarised): 5.1 min on 16 vCPUs (AMD EPYC).", "phono3py and FourPhonon, phonon Boltzmann transport with three-phonon scattering and randomly sampled four-phonon processes, after a fit of force constants to given forces (14 atoms, 630 three-phonon q-points): 16 min on 16 vCPUs (AMD EPYC).", "Together these used 28 vCPU-hours."]}}